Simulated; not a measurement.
{"formula": "FrLi2Cl3", "space_group": "Pbcn", "property": "electric field gradients and quadrupole couplings", "method": {"name": "r²SCAN+rVV10", "program": "dft", "known_error": "In our tests on 74 crystals, 83 quadrupole couplings of various elements lay typically 10% from the measured ones, and within 25% four times in five, though small ones can be far off."}, "notes": ["The gradients are for atoms at rest. Vzz is the tensor's principal value of largest size. A coupling is the size of eQVzz/h, for the isotope's tabulated quadrupole moment Q (Stone, IAEA, INDC(NDS)-0833, 2021). A site's number counts its element's sites in the structure's order.", "We haven't compared a gradient at Fr with measurement, so the known error doesn't cover it.", "The values leave out spin–orbit coupling.", "The remaining notes are on the crystal's structure and ground state.", "Nearly all the compounds of Fr from which the hull is built are copies of like elements' compounds, so a missing competing phase is likelier than usual.", "The gap of a halide in r²SCAN+rVV10 is typically 25 to 35% too narrow, by our tests."], "values": {"sites": {"Fr": {"Vzz_1e21_V_per_m2": -2.5, "asymmetry": 0.76}, "Li": {"Vzz_1e21_V_per_m2": 0.044, "asymmetry": 0.2, "isotope": "7Li", "quadrupole_coupling_size_MHz": 0.042, "highest_NQR_line_MHz": 0.021}, "Cl1": {"Vzz_1e21_V_per_m2": 2.74, "asymmetry": 0.37, "Vzz_axis": "along a (towards a neighbouring Li)", "isotope": "35Cl", "quadrupole_coupling_size_MHz": 5.4, "highest_NQR_line_MHz": 2.76}, "Cl2": {"Vzz_1e21_V_per_m2": -1.69, "asymmetry": 0.55, "Vzz_axis": "at 75° to its shortest bond (to Li)", "isotope": "35Cl", "quadrupole_coupling_size_MHz": 3.33, "highest_NQR_line_MHz": 1.75}}}, "structure": {"cell": {"a": 12.375, "b": 7.36, "c": 6.788}, "sites": [["Fr", "4c", 0, 0.1846, 0.25], ["Li", "8d", 0.1859, 0.3544, 0.741], ["Cl", "4c", 0, 0.6752, 0.25], ["Cl", "8d", 0.2539, 0.3975, 0.0611]], "relaxed_in": "r²SCAN+rVV10", "starting_structure": "a guess, made by putting other elements into another crystal's structure, with its cell estimated from like compounds, by learned potentials and a fit to DFT's volumes"}, "ground_state": {"method": "r²SCAN+rVV10", "program": "dft", "energy_above_hull_meV_per_atom": 0, "magnetic_order": "none"}, "notes_on_the_results": {"notes": ["By Löwdin's projections, Cl1's p orbital along the axis of Vzz holds 1.91 electrons, and the two across it 1.95 each on average; Cl2's p orbital along the axis of Vzz holds 1.95 electrons, and the two across it 1.92 each on average. These counts move charge from anions to cations, so they compare only between sites with like neighbours, and to about 0.03 electron. In our tests an imbalance of under 0.2 electron followed the gradient poorly."]}, "run_times": {"this_property": ["r²SCAN+rVV10 single point with electric field gradients (24 atoms, 64 k-points): 8 s on 16 vCPUs (AMD EPYC).", "r²SCAN+rVV10 single point (24 atoms, 64 k-points): 23 s on 16 vCPUs (Intel Xeon).", "Together these used 8.3 vCPU-minutes."]}}